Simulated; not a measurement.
{"property": "core-level binding energies and their shifts (XPS)", "surface": "bare Cu(111)", "species": "FNO (nitrosyl fluoride), after a reaction on the surface. It is split into F (bonded to the surface's Cu) and NO (bonded to the surface's Cu). Within the adsorbate 1 F–N bond opened.", "structure_from": "r²SCAN+rVV10 in our DFT code relaxed it, after a search with a learned potential. That search was for the whole adsorbate and met this product on the way, so other products may lie lower, and the barrier to it wasn't calculated. In that functional it lies at -2.35 eV from the clean slab and the free adsorbate.", "series": ["Core levels of the products of the adsorption of fluorinating gases on bare Cu(111), changing the gas", "Core levels of the products of the adsorption of FNO on the metals, nitrides and oxides that meet in selective deposition, changing the surface"], "slab": "The slab was cut from the bulk crystal, with 4 atomic layers. The lowest 2 are held at the bulk's places. Here its cell has 64 Cu, F, N and O in all, on 0.88 nm², which makes 1.14 of the added species per nm².", "definition": "A binding energy is the energy that takes one electron out of that atom's core shell, with the other electrons relaxed and the nuclei held, as in the main line of an X-ray photoelectron spectrum (XPS). It counts from the Fermi level. For a shift from a gas, the clean face's work function is added. A shift is this line less the other, so that a positive one is a higher binding energy. Its initial-state part is the change in the depth of the shell's Kohn–Sham level without a hole, and its final-state part is the rest, which is negative where the hole is better screened. Satellites, multiplets and vibrations are left out.", "method": "Plane-wave PAW DFT in VASP 6.6.1, in r²SCAN, RPBE and PBEsol, all on that one structure, with a cutoff of 450 eV, real-space projectors, Gaussian smearing of 0.15 eV, a shifted 4×4 mesh, and the Coulomb kernel cut off across the vacuum. The PAW files are Cu, F, N_GW and O. Each energy is the difference of two self-consistent total energies, with and without the hole (ΔSCF). The hole is spherical and has no spin, and the rest of the core is frozen. The runs have no spin. The electron goes to the Fermi level. Our own classical correction, for a charge and its mirror image with the calculated dipole, takes out the repulsion of the hole's periodic images. Charges are Bader's, from critic2, and count the hole's own. They're only a rough guide to a shift, since a hole makes its atom's basin swell, and the border between two atoms of one element moves easily. So a species' gain of Bader electrons overstates what the hole draws from the slab, most of all where its atom is bonded to the surface. A bond here is a distance within about 0.4 Å of the sum of two covalent radii.", "scale": "The calculation gives only differences, so each functional is made to match one measured line of each element, which no shift depends on: F 1s at 694.31 eV in HF gas (as given by Beach, 1985); N 1s at 405.52 eV in NH3 gas (as given by Jana and Herbert, 2023); O 1s at 539.9 eV in H2O gas (as given by Ozaki et al., 2016); Cu 2p3/2 at 932.7 eV from the Fermi level in copper (as given by the X-Ray Data Booklet).", "known_errors": "Our lab check was on faces of metals, clean and with atoms or small molecules. r²SCAN missed 19 measured shifts of the substrate's own top atoms by 0.07 eV on average, or 20% of their mean size (RPBE by 0.06 eV and PBEsol by 0.06 eV), and by 0.1 at most, and had the right sign in 15 of the 15 of 0.2 eV or more. It missed 34 binding energies by 0.20 eV on average, or 0.05% (RPBE by 0.26 eV and PBEsol by 0.27 eV), and by 0.7 at most. In a change of those from one species or surface to another it missed by 0.29 eV, or 23% of the changes' mean size. That met our own marks. It had no case like this one, with such a species on this sort of substrate, so these values' errors may be larger. On the molecules by which we chose the PAW files, r²SCAN's shifts differed on average from those of all-electron PySCF, whose whole core relaxes, by 0.03 eV for F (3%; 8 molecules; 0.01 eV in the final-state part alone), 0.04 eV for N (1%; 8 molecules; 0.02 eV in the final-state part alone), 0.03 eV for O (2%; 8 molecules; 0.05 eV in the final-state part alone) and 0.09 eV for Cu (16%; 3 molecules; 0.10 eV in the final-state part alone). In tests on Al, Cu or Ru, a line moved by 0.02 eV on average and 0.07 at most with the holes twice as far apart, at the same coverage (6 holes, in PBEsol); by 0.01 eV on average and 0.02 at most with a finer k-mesh (6 holes, in PBEsol); by 0.04 eV on average and 0.14 at most with a cutoff of 600 eV and exact projectors (6 holes, in r²SCAN). At the top of a tall species the holes' distance moved one by 0.11 eV. No thicker slab of a metal was tested. No shift of a surface species from a free molecule was checked against measurements, and such a one also has the error of the face's vacuum level. The lines are for this coverage, and include the field of the species in the other cells. In three PBEsol tests outside metals, a quarter of the coverage moved a line by 0.14 to 0.37 eV, or 14 to 27% of the species' change to the vacuum level. A line also depends on its structure: bonds 0.02 Å shorter moved one molecule's Hf 4f by 0.22 eV.", "substrate": {"about": "Its own lines are of a hole in a supercell of 64 atoms of the bulk crystal, at the slab's calculated lattice. The scales' crystals have lattices of their own, so even a pure metal's line can differ a little from the one that sets its scale.", "binding_energy_eV": {"Cu 2p3/2": {"r²SCAN": 932.8, "RPBE": 932.81, "PBEsol": 932.81}}, "clean_face's_work_function_eV": {"r²SCAN": 4.85, "RPBE": 4.61, "PBEsol": 4.92}, "work_function_with_the_species_in_r²SCAN_eV": 5.24}, "lines": [{"line": "F 1s", "atom": "F1", "which_is": "F, bonded to 3 Cu of the surface", "atoms_like_it_with_itself": 1, "bond_lengths_ang": {"surface Cu": [2.05, 2.05, 2.06]}, "height_over_the_clean_face's_outermost_heavy_atom_ang": 1.4, "binding_energy_eV": {"r²SCAN": 683.08, "RPBE": 683.11, "PBEsol": 683.18}, "shifts": [{"from": "free FNO's F bonded to N", "eV": {"r²SCAN": -3.9, "RPBE": -4.08, "PBEsol": -3.87}, "initial-state_part_in_r²SCAN_eV": -0.68, "final-state_part_in_r²SCAN_eV": -3.22}], "in_r²SCAN": {"bader_charge_without_and_with_the_hole_e": [-0.71, -0.07], "species'_gain_of_bader_electrons_with_the_hole": 0.38, "correction_for_the_hole's_images_already_included_eV": -0.01}}, {"line": "N 1s", "atom": "N2", "which_is": "N in NO, bonded to O, and to 3 Cu of the surface", "atoms_like_it_with_itself": 1, "bond_lengths_ang": {"O": [1.2], "surface Cu": [1.96, 1.96, 2.0]}, "height_over_the_clean_face's_outermost_heavy_atom_ang": 1.3, "binding_energy_eV": {"r²SCAN": 399.33, "RPBE": 399.33, "PBEsol": 399.6}, "shifts": [{"from": "free FNO's N bonded to O and F", "eV": {"r²SCAN": -8.88, "RPBE": -8.72, "PBEsol": -8.34}, "initial-state_part_in_r²SCAN_eV": -2.31, "final-state_part_in_r²SCAN_eV": -6.57}], "in_r²SCAN": {"bader_charge_without_and_with_the_hole_e": [-0.13, -0.52], "species'_gain_of_bader_electrons_with_the_hole": 1.15, "correction_for_the_hole's_images_already_included_eV": 0.0}}, {"line": "O 1s", "atom": "O3", "which_is": "O in NO, bonded to N", "atoms_like_it_with_itself": 1, "bond_lengths_ang": {"N": [1.2]}, "height_over_the_clean_face's_outermost_heavy_atom_ang": 2.5, "binding_energy_eV": {"r²SCAN": 530.54, "RPBE": 530.64, "PBEsol": 530.76}, "shifts": [{"from": "free FNO's O bonded to N", "eV": {"r²SCAN": -8.39, "RPBE": -8.27, "PBEsol": -8.02}, "initial-state_part_in_r²SCAN_eV": -2.23, "final-state_part_in_r²SCAN_eV": -6.16}], "in_r²SCAN": {"bader_charge_without_and_with_the_hole_e": [-0.41, -0.46], "species'_gain_of_bader_electrons_with_the_hole": 1.09, "correction_for_the_hole's_images_already_included_eV": 0.0}}, {"line": "Cu 2p3/2", "atom": "Cu4", "which_is": "surface Cu bonded to 9 Cu, and to N of the species", "atoms_like_it_with_itself": 3, "bond_lengths_ang": {"Cu": "2.48 to 2.63", "species N": [1.96]}, "height_over_the_clean_face's_outermost_heavy_atom_ang": 0.1, "binding_energy_eV": {"r²SCAN": 932.84, "RPBE": 932.85, "PBEsol": 932.86}, "shifts": [{"from": "the substrate's own line", "eV": {"r²SCAN": 0.04, "RPBE": 0.04, "PBEsol": 0.05}, "initial-state_part_in_r²SCAN_eV": 0.21, "final-state_part_in_r²SCAN_eV": -0.17}], "in_r²SCAN": {"bader_charge_without_and_with_the_hole_e": [0.16, 0.62], "range_of_the_like_atoms'_initial-state_shifts_from_this_one_eV": [-0.06, 0.0], "correction_for_the_hole's_images_already_included_eV": 0.0}}, {"line": "Cu 2p3/2", "atom": "Cu5", "which_is": "surface Cu bonded to 9 Cu, and to F of the species", "atoms_like_it_with_itself": 3, "bond_lengths_ang": {"Cu": "2.46 to 2.64", "species F": [2.05]}, "height_over_the_clean_face's_outermost_heavy_atom_ang": 0.0, "binding_energy_eV": {"r²SCAN": 932.36, "RPBE": 932.36, "PBEsol": 932.36}, "shifts": [{"from": "the substrate's own line", "eV": {"r²SCAN": -0.45, "RPBE": -0.45, "PBEsol": -0.45}, "initial-state_part_in_r²SCAN_eV": -0.51, "final-state_part_in_r²SCAN_eV": 0.06}], "in_r²SCAN": {"bader_charge_without_and_with_the_hole_e": [0.18, 0.68], "correction_for_the_hole's_images_already_included_eV": 0.0}}], "agreement_of_the_functionals": {"shifts_whose_sign_they_agree_on": 4, "shifts_whose_sign_they_disagree_on": 0, "other_shifts_within_0.1_eV_of_zero_in_one_or_more": 1, "their_mean_span": "0.23 eV, or 5% of the shifts' mean size"}, "clean_face's_top_atoms'_binding_energies_in_r²SCAN_eV": ["Cu bonded to 9 Cu, 0.0 Å deep: 932.48", "Cu bonded to 12 Cu, 2.0 Å deep: 932.77"], "structure": {"about": "In Å, with z along the outward normal. The atoms with lines are numbered, and the rest of the species and the slab's nearest atoms follow.", "cell_ang": [[10.07, 0.0, 0.0], [-5.035, 8.721, 0.0], [0.0, 0.0, 19.0]], "atoms": ["F1 0.00 0.00 0.00", "N2 -3.75 2.16 -0.08", "O3 -3.77 2.18 1.12", "Cu4 -3.81 0.68 -1.36", "Cu5 1.30 0.77 -1.39", "Cu -2.50 2.96 -1.36", "Cu -5.07 2.93 -1.36", "Cu -0.02 -1.51 -1.39", "Cu -1.30 0.75 -1.41", "Cu 3.76 0.71 -1.45", "Cu 2.51 2.93 -1.43", "Cu 2.50 1.45 -3.44", "Cu -5.05 -1.46 -1.43", "Cu -2.56 -1.48 -1.45", "Cu -3.79 -0.71 -3.45", "Cu -0.01 1.45 -3.45", "Cu 1.25 -0.72 -3.44", "Cu 0.00 2.95 -1.45", "Cu -5.03 1.46 -3.46", "Cu 2.53 -1.46 -1.45", "Cu -2.52 1.45 -3.43", "Cu 1.26 -3.61 -1.45", "Cu 1.26 3.64 -3.47", "Cu 3.77 -0.73 -3.47", "Cu -1.26 -0.72 -3.45"]}, "run_times": ["the ground state of a slab in VASP, in PBEsol and then RPBE and then r²SCAN (67 atoms): 2,052 s on 16 vCPUs (AMD EPYC).", "a core hole of a slab in VASP, in PBEsol and then RPBE and then r²SCAN, 5 runs (67 atoms): 1,706 to 2,270 s each on 16 vCPUs (AMD EPYC, Intel Xeon)."]}